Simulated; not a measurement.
{"formula": "Nd3Pt7Sb4", "space_group": "C2/m", "property": "relaxed structure and formation energy", "method": {"name": "r²SCAN", "program": "our DFT code", "known_error": "On compounds of trivalent lanthanides with 4f in the core in our tests, it missed measured volumes by 1.5% and five formation enthalpies by 0.1 eV per atom on average. Its competing phases and elements may have used any of our builds. Put on one zero, their energies agreed within 0.13 meV per atom in nine of ten, but about one magnetic run in fifty ended in another state."}, "notes": ["A learned potential took the relaxation's first steps, and DFT finished it. No distortion of lower symmetry was looked for, except any that an order of spins or orbitals brings, so the crystal may be unstable against one.", "The values with spin–orbit coupling rest on a further run, with no atom moved. All the others leave it out. In our tests on six compounds, our DFT code and VASP differed by 0.01 eV per atom on average in the coupling's effect on the formation energy. The coupling's change in the states at the Fermi level is from a coarse mesh of k-points, which in our tests left it up to 0.06 per eV per atom off.", "The hull is built from a list of measured and predicted phases of these elements, in the same method. Most of those were relaxed by a learned potential and then loosely by DFT, which in a few left the potential's cell as it was.", "The states at the Fermi level are averaged over about 0.1 eV.", "A label such as Nd1 counts that element's sites, in the structure's order.", "The formation energy is relative to double hcp Nd, fcc Pt and rhombohedral Sb.", "Our list of phases has no other structure of this formula, so none was compared.", "Nd is calculated as trivalent, with its 4f electrons held in the core, so their moment and levels are left out. Its PAW file is pslibrary's, regenerated with an added f projector that was set by agreement with VASP.", "Holding 4f in the core leaves false steps in formation energy from one lanthanide to the next. The energy above the hull mostly cancels these steps. A frozen 4f shell overstates the lanthanides' contraction.", "Its values with spin–orbit coupling are our DFT code's without it, plus the changes that VASP finds in r²SCAN, since our DFT code can't add it with our PAW files that hold 4f electrons in the core."], "structure": {"cell": {"a": 16.662, "b": 4.308, "c": 10.453, "beta": 128.74}, "sites": [["Nd", "2a", 0, 0, 0], ["Nd", "4i", 0.3285, 0, 0.3162], ["Pt", "2c", 0, 0, 0.5], ["Pt", "4i", 0.1233, 0, 0.8466], ["Pt", "4i", 0.3288, 0, 0.7264], ["Pt", "4i", 0.4848, 0, 0.6798], ["Sb", "4i", 0.1379, 0, 0.4075], ["Sb", "4i", 0.3278, 0, 0.9736]], "relaxed_in": "r²SCAN", "before_relaxation": {"source": "a measured one from the Crystallography Open Database", "space_group": "C2/m", "cell": {"a": 16.44, "b": 4.293, "c": 10.306, "beta": 128.58}, "sites": [["Nd", "2a", 0, 0, 0], ["Nd", "4i", 0.326, 0, 0.3147], ["Pt", "2c", 0, 0, 0.5], ["Pt", "4i", 0.1234, 0, 0.847], ["Pt", "4i", 0.3297, 0, 0.725], ["Pt", "4i", 0.4864, 0, 0.6824], ["Sb", "4i", 0.1371, 0, 0.4084], ["Sb", "4i", 0.3286, 0, 0.9743]]}}, "values": {"formation_energy_eV_per_atom": -0.963, "energy_above_hull_meV_per_atom": 19, "band_gap_eV": 0.0, "states_at_fermi_level_per_eV_per_atom": 0.45, "unenhanced_sommerfeld_coefficient_mJ_per_K2_per_mol_of_atoms": 1.07, "density_g_per_cm3": 12.97, "volume_Å3_per_atom": 20.9, "magnetic_order_without_4f_moments": "none", "formation_energy_with_spin_orbit_eV_per_atom": -0.932, "band_gap_with_spin_orbit_eV": 0.0, "states_at_fermi_level_with_spin_orbit_per_eV_per_atom": 0.44, "dimensions_of_bonding": 3, "is_polar": false, "nearest_neighbours_Å": {"Pt–Sb": 2.59, "Pt–Pt": 2.82, "Nd–Pt": 2.97}, "neighbours": {"Nd1": "6 Pt (4 at 3.28 and 2 at 3.30 Å) and 6 Sb (2 at 3.34 and 4 at 3.46 Å)", "Nd2": "8 Pt at 2.97 to 3.20 Å and 5 Sb (2 at 3.28, 2 at 3.36 and 1 at 3.57 Å) [1 more Sb at 3.85 Å]", "Pt1": "6 Pt (2 at 2.83 and 4 at 2.97 Å), 2 Sb at 3.00 Å and 4 Nd at 3.10 Å", "Pt2": "3 Sb (2 at 2.63 and 1 at 2.78 Å), 3 Pt (2 at 2.82 and 1 at 2.83 Å) and 3 Nd (2 at 3.15 and 1 at 3.30 Å)", "Pt3": "4 Sb (1 at 2.59, 2 at 2.81 and 1 at 2.82 Å), 1 Pt at 2.93 Å and 4 Nd (2 at 3.20 and 2 at 3.28 Å)", "Pt4": "3 Sb (2 at 2.70 and 1 at 2.95 Å), 5 Pt (2 at 2.82, 1 at 2.93 and 2 at 2.97 Å) and 2 Nd at 2.97 and 3.08 Å", "Sb1": "6 Pt at 2.70 to 3.00 Å and 3 Nd (1 at 3.34 and 2 at 3.36 Å) [1 more Nd at 3.85 Å]", "Sb2": "5 Pt at 2.59 to 2.95 Å and 5 Nd (2 at 3.28, 2 at 3.46 and 1 at 3.57 Å)"}, "shortest_distances_of_other_pairs_Å": {"Sb–Sb": 3.65}, "lowest_mixture_of_other_formulas": [{"formula": "NdPtSb", "space_group": "F-43m", "share_of_atoms": 0.416, "formation_energy_eV_per_atom": -1.302, "structure_is_by_analogy": true}, {"formula": "Nd5Pt19", "space_group": "R-3m", "share_of_atoms": 0.364, "formation_energy_eV_per_atom": -0.892, "structure_is_by_analogy": true}, {"formula": "PtSb2", "space_group": "Pa-3", "share_of_atoms": 0.221, "formation_energy_eV_per_atom": -0.53, "structure_is_from": "the Materials Project"}], "energy_above_that_mixture_meV_per_atom": 19}, "measured": ["Measured at an unlisted temperature: a = 16.440 Å, b = 4.293 Å, c = 10.306 Å and β = 128.58° (Schmidt and Jeitschko, Zeitschrift für anorganische und allgemeine Chemie 628, 927, 2002; COD 1532202). The relaxed volume is 2.9% larger. In the measured cell, the relaxed fractional coordinates put every atom within 0.04 Å of its measured place.", "Measured: volume 20.31 Å³/atom (diffraction)."], "notes_on_the_results": {"notes": ["The relaxed crystal is itself among the listed phases, one from the Materials Project, and the Materials Project or the COD lists a sample in its space group.", "No lower state came from starting with parallel spins."]}, "run_times": {"relaxation_and_ground_state": ["Our DFT code, r²SCAN single point, 2 runs (14 atoms): 20 s (40 k-points, spin-polarised) and 20 s (135 k-points, light settings) on 4 vCPUs (AMD EPYC).", "Our DFT code, r²SCAN single point, 3 runs (14 atoms): from 14 s (135 k-points, spin-polarised, light settings) to 19 s (288 k-points) on 16 vCPUs (AMD EPYC), summing to 49 s.", "Our DFT code, r²SCAN relaxation (14 atoms, 135 k-points, 6 steps): 25 s on 16 vCPUs (AMD EPYC).", "Our DFT code, r²SCAN single point with band energies (14 atoms, 160 k-points, bands at 218 k-points): 30 s on 16 vCPUs (AMD EPYC)."]}}